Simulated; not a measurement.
{"formula": "CsAu(SO4)2", "space_group": "P2_1/c", "property": "Bader charges", "method": {"name": "r²SCAN, with Bader's analysis of the density", "program": "our DFT code", "known_error": "In our tests on over 100 crystals, our DFT code's and VASP's mean charges of an element differed by 0.01 e in the median, and by about 0.3 e at most, in perchlorates, where our DFT code's match a calculation with all the electrons."}, "notes": ["Sites are numbered by element in the order of the structure's list, and are given only where an element's atoms differ by 0.05 e or more.", "A Bader charge is not an oxidation state: in a salt it's usually smaller, and in an alloy it also counts how the atoms share the space.", "Our own script averages the atoms' charges, and gives any maximum of the density on a bond between two like atoms of a non-metal or metalloid to those atoms.", "The values leave out spin–orbit coupling.", "The remaining notes are on the crystal's structure and ground state.", "In our tests on compounds of Rh, Ir, Pd, Pt or Au with oxygen or a halogen, the gap in r²SCAN was typically 30 to 50% narrower than HSE06's, which may itself be too wide."], "structure": {"cell": {"a": 10.359, "b": 9.06, "c": 9.063, "beta": 111.15}, "sites": [["Cs", "4e", 0.2447, 0.1411, 0.3898], ["Au", "4e", 0.2892, 0.6451, 0.3672], ["S", "4e", 0.0988, 0.741, 0.5425], ["S", "4e", 0.4737, 0.5295, 0.6966], ["O", "4e", 0.041, 0.2383, 0.5658], ["O", "4e", 0.1185, 0.6404, 0.1715], ["O", "4e", 0.138, 0.597, 0.6096], ["O", "4e", 0.2019, 0.7057, 0.9653], ["O", "4e", 0.3701, 0.5059, 0.2514], ["O", "4e", 0.3884, 0.0971, 0.1327], ["O", "4e", 0.4551, 0.6472, 0.5677], ["O", "4e", 0.4597, 0.5975, 0.8339]], "relaxed_in": "r²SCAN", "starting_structure": "a measured one from the Crystallography Open Database"}, "values": {"mean_charges_e": {"Cs": 0.94, "Au": 1.34, "S": 4.0, "O": -1.29}, "charges_of_unlike_sites_e": {"O1": -1.38, "O2": -1.17, "O3": -1.39, "O4": -1.19, "O5": -1.19, "O6": -1.4, "O7": -1.2, "O8": -1.37}, "mean_basin_volumes_Å3": {"Cs": 36.6, "Au": 18.4, "S": 3.7, "O": 16.2}}, "ground_state": {"method": "r²SCAN", "program": "our DFT code", "energy_above_hull_meV_per_atom": 0, "magnetic_order": "none"}, "notes_on_the_results": {"notes": ["The basins leave out 3% of the cell, where the density is under 0.001 electrons per bohr³."]}, "run_times": {"this_property": ["Our DFT code, r²SCAN single point with Bader charges (48 atoms, 48 k-points): 45 s on 16 vCPUs (AMD EPYC)."]}}